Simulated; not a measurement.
{"material": "amorphous Al₆₁Si₂₁La₁₈ oxynitride with 40% N", "nominal_atomic_percent": {"Al": 26.1, "La": 7.7, "N": 22.89, "O": 34.33, "Si": 8.98}, "how_its_cells_were_made": "The learned potential PET-MAD-S 1.6 cooled 6 melts of about 98 atoms (starting temperature 3700 to 4200 K) at 81 to 92 K/ps, with its pressure corrected to DFT's, to 45% of their starting temperature, and then to 300 K in a few ps. VASP, in r²SCAN+rVV10 without spin, then relaxed each glass's atoms and volume at 0 K. Springs kept the hot anions from pairing. So fast a quench leaves more disorder than a real glass has, and the composition may really crystallise or unmix.", "cell": "Number 4 of 6. One cell's values scatter about the glass's.", "atoms_in_the_cell": {"Al": 25, "La": 7, "N": 22, "O": 33, "Si": 9}, "structure": {"method": "A learned potential's quench, last relaxed in r²SCAN+rVV10 by our DFT code.", "cubic_cell_side_angstrom": 10.597, "positions_angstrom": {"Al": [[0.46, 1.74, 9.11], [5.71, 6.07, 0.54], [4.64, 7.93, 8.88], [0.61, 3.99, 10.4], [7.01, 6.27, 8.12], [7.6, 4.3, 3.2], [3.14, 3.27, 5.33], [3.13, 6.16, 4.03], [3.04, 0.97, 1.96], [8.7, 2.47, 0.86], [0.93, 6.27, 5.63], [4.65, 1.63, 0.14], [8.29, 6.66, 5.47], [3.69, 5.9, 7.15], [8.37, 1.84, 8.36], [0.03, 3.14, 6.42], [8.58, 5.24, 0.25], [6.5, 3.57, 9.21], [9.84, 6.06, 8.14], [6.43, 7.0, 3.57], [2.82, 5.91, 0.72], [5.14, 7.74, 5.84], [2.51, 10.41, 9.23], [8.08, 7.94, 1.51], [3.37, 2.67, 8.38]], "La": [[0.54, 3.52, 3.01], [5.52, 0.48, 7.51], [3.93, 8.85, 1.3], [2.77, 10.52, 5.33], [9.61, 9.42, 7.93], [5.87, 1.5, 3.56], [0.49, 7.17, 2.11]], "N": [[3.28, 4.03, 7.02], [2.74, 6.68, 5.77], [6.93, 8.04, 5.16], [5.28, 6.82, 7.51], [10.0, 1.94, 7.65], [4.2, 2.36, 1.83], [9.16, 8.65, 2.94], [6.39, 7.24, 1.78], [10.0, 7.36, 5.47], [8.78, 4.08, 1.77], [0.43, 4.97, 7.01], [0.79, 9.59, 4.34], [7.72, 0.17, 8.69], [2.97, 8.71, 8.77], [6.87, 5.31, 9.83], [3.2, 0.48, 0.19], [2.57, 5.91, 8.69], [1.66, 3.23, 9.02], [7.91, 5.35, 6.74], [8.1, 9.57, 0.67], [1.44, 4.73, 1.21], [4.96, 2.63, 9.23]], "O": [[6.68, 0.33, 5.6], [4.16, 1.86, 5.25], [9.28, 3.45, 5.35], [1.15, 5.6, 3.97], [9.88, 4.96, 9.6], [9.14, 6.79, 0.79], [4.31, 4.97, 1.07], [4.42, 6.99, 10.39], [3.56, 4.28, 3.74], [0.4, 7.48, 8.45], [9.95, 0.5, 2.42], [4.88, 6.72, 4.34], [7.84, 1.38, 1.91], [10.38, 2.37, 0.11], [1.8, 7.31, 0.14], [3.1, 0.95, 7.88], [5.94, 0.47, 0.31], [7.22, 10.13, 3.34], [8.46, 7.29, 8.29], [0.76, 0.02, 9.13], [1.49, 9.45, 1.77], [4.52, 9.34, 6.17], [7.22, 2.9, 7.4], [7.8, 5.89, 3.92], [3.98, 10.45, 3.06], [5.9, 9.05, 9.37], [1.42, 2.8, 5.32], [7.88, 2.69, 9.89], [1.64, 1.23, 2.97], [6.02, 4.07, 2.54], [2.99, 6.86, 2.37], [8.96, 9.81, 5.44], [6.95, 3.44, 4.73]], "Si": [[1.83, 4.58, 7.94], [7.41, 9.67, 4.92], [4.43, 3.91, 2.31], [8.46, 10.38, 2.16], [0.76, 10.41, 2.84], [1.9, 7.43, 9.1], [9.93, 8.78, 4.5], [7.83, 3.79, 6.07], [6.98, 10.12, 10.11]]}}, "density": {"method": "The volume that VASP's r²SCAN+rVV10 gave after the learned potential's quench.", "known_error": "It was 4% from the measured density (root mean square) in 45 oxide glasses and dense films.", "g_per_cm3": 3.82}, "thermal_conductivity": {"method": "Calculated by the harmonic theory of Allen and Feldman, in r²SCAN+rVV10 without spin, by our plane-wave PAW DFT code. That relaxed the cell's atoms again at its volume, to 0.003 eV/Å, and found its force constants by perturbation theory, at 500 eV and Γ. They were interpolated to 4×4×4 wavevectors, with the long-ranged forces of the Born charges. A mode's diffusivity sums its couplings to the others by the heat flux, and we gave that sum's delta function a Gaussian's standard deviation of 1.5 meV, which is four spacings of the lower half of the modes. The modes have Bose–Einstein statistics, and the structure is frozen at every temperature. Anharmonicity, the long free paths of sound waves, any electrons' heat and a film's interfaces are left out.", "known_error": "It usually reads low, and it failed its check on films. For about 55 bulk oxide glasses at room temperature, it gave a median 0.8 of the measured value, and 0.65 to 1.1 for eight in ten. About a quarter of those were measured as diffusivities, which we multiplied by our own heat capacities. For 19 oxide and nitride films the median was 0.8 too, but that range was 0.5 to 1.6, and it predicted the changes between one laboratory's films no better than assuming none. In–Zn and In–Ga–Zn oxides read 0.45 to 0.75, and no oxide of Hf or Zr could be checked. Other temperatures are nearly unchecked, and the cold values can be much lower still, as Si₃N₄'s was at 100 K.", "at_300_k_w_per_m_k": 0.997, "along_x_y_and_z_at_300_k_w_per_m_k": [1.09, 0.948, 0.951], "by_temperature_w_per_m_k": {"100 K": 0.392, "150 K": 0.614, "200 K": 0.783, "250 K": 0.906, "300 K": 0.997, "400 K": 1.11, "500 K": 1.18, "600 K": 1.22}}, "dielectric_response": {"method": "Perturbation theory in r²SCAN+rVV10 by our DFT code, on a shifted 2×2×2 mesh, with the ions' part from the harmonic modes at Γ. One soft mode can dominate that part in a cell.", "known_error": "These weren't themselves checked against measurements. In 356 oxide cells both constants were a median 2% above those of a method in VASP, whose static constant erred by about 25% against measured oxides. That one was 1.6 to 1.8 times too high for five of nine films with much La or Zr, and only 0.4 to 0.6 of the four highest measured constants, those of Nb₂O₅, SrTa₂O₆, LaLuO₃ and a bismuth borate.", "electronic_dielectric_constant": 3.65, "static_dielectric_constant": 11.8, "mean_born_charges_e": {"Al": 2.64, "La": 4.03, "N": -2.42, "O": -2.12, "Si": 3.2}}, "run_times": ["r²SCAN+rVV10 relaxation, perturbation theory with a field and Allen–Feldman sums in our DFT code (96 atoms): 355 s on 16 vCPUs (AMD EPYC)."]}